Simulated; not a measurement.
{"formula": "C10H13ClN4O5S2", "space_group": "P-1", "property": "effective masses", "method": {"name": "r²SCAN+rVV10 without spin–orbit coupling or phonons, as the bare bands' conductivity masses, averaged over each edge's carriers at 300 K", "program": "The DFT code and BoltzTraP2 26.3.1"}, "notes": ["A carrier's mass is the harmonic mean over directions.", "The distance to the next band is the least at one k-point, among the states within 0.1 eV of the edge.", "A density-of-states mass gives the effective density of states at 300 K, and can lie under the conductivity mass where a band isn't parabolic.", "Values are capped at 50 mₑ. A heavier mass is only rough, and the interpolation's noise can make it far too light.", "Coordinates of k are in the reciprocal axes of the conventional cell.", "The remaining notes are on the crystal's structure and ground state.", "In a crystal of molecules, the gap in r²SCAN+rVV10 was typically 35 to 45% narrower than by G₀W₀ in our tests."], "caution": "Some of these results are doubtful; see the notes after them.", "values": {"electron_mass_mₑ": 7.8, "electron_masses_by_direction_mₑ": {"at 6° from a": 3.4, "at 7° from the normal to the ac plane": 11, "normal to the ab plane": "over 50"}, "electron_density_of_states_mass_mₑ": 7.3, "effective_density_of_conduction_states_at_300_K_per_cm3": 5e+20, "conduction_bottom_at": "Γ", "distance_to_the_next_conduction_band_eV": 0.0, "hole_mass_mₑ": 25, "hole_masses_by_direction_mₑ": {"at 16° from [1−10]": 13, "at 8° from [111]": 43, "at 6° from [11−1]": "over 50"}, "hole_density_of_states_mass_mₑ": 15, "effective_density_of_valence_states_at_300_K_per_cm3": 1.4e+21, "valence_top_at": "Γ", "distance_to_the_next_valence_band_eV": 0.0}, "structure": {"cell": {"a": 7.91, "b": 8.689, "c": 10.921, "alpha": 86.9, "beta": 75.29, "gamma": 74.06}, "sites": [["C", "2i", 0.0823, 0.1256, 0.1625], ["C", "2i", 0.1179, 0.1407, 0.0302], ["C", "2i", 0.1457, 0.1915, 0.6088], ["C", "2i", 0.1805, 0.9904, 0.2123], ["C", "2i", 0.2521, 0.0266, 0.9503], ["C", "2i", 0.2864, 0.3928, 0.4897], ["C", "2i", 0.3151, 0.8751, 0.1331], ["C", "2i", 0.3541, 0.8933, 0.0019], ["C", "2i", 0.3832, 0.1159, 0.4165], ["C", "2i", 0.3976, 0.3457, 0.035], ["H", "2i", 0.0095, 0.2616, 0.6052], ["H", "2i", 0.1739, 0.2235, 0.6953], ["H", "2i", 0.1586, 0.4691, 0.4748], ["H", "2i", 0.1526, 0.9769, 0.314], ["H", "2i", 0.1542, 0.0643, 0.6073], ["H", "2i", 0.28, 0.5897, 0.8244], ["H", "2i", 0.2823, 0.0415, 0.8485], ["H", "2i", 0.3455, 0.7356, 0.7178], ["H", "2i", 0.2904, 0.4173, 0.1093], ["H", "2i", 0.3084, 0.4293, 0.5769], ["H", "2i", 0.3956, 0.4047, 0.4098], ["H", "2i", 0.3622, -0.0036, 0.4366], ["H", "2i", 0.4805, 0.1955, 0.1726], ["O", "2i", 0.0174, 0.4128, 0.2454], ["O", "2i", 0.0772, 0.7934, 0.605], ["O", "2i", 0.314, 0.6056, 0.2478], ["O", "2i", 0.4818, 0.2446, 0.713], ["O", "2i", 0.5005, 0.1369, 0.3206], ["N", "2i", 0.2598, 0.6648, 0.7515], ["N", "2i", 0.2783, 0.2276, 0.5006], ["N", "2i", 0.4081, 0.3902, 0.9185], ["N", "2i", 0.4941, 0.783, 0.9234], ["S", "2i", 0.0618, 0.7198, 0.7271], ["S", "2i", 0.4339, 0.7054, 0.1997], ["Cl", "2i", -0.0008, 0.3036, 0.9611]], "relaxed_in": "r²SCAN+rVV10", "starting_structure": "a measured one from the Crystallography Open Database"}, "ground_state": {"method": "r²SCAN+rVV10", "program": "dft", "energy_above_hull_meV_per_atom": 270, "magnetic_order": "none"}, "notes_on_the_results": {"notes": ["Electrons, whose edge lies at Γ: 3.42 mₑ at 6° from a, 11.0 at 7° from the normal to the ac plane and 350 normal to the ab plane, with a harmonic mean of 7.76. Their density-of-states mass, with all bands and valleys, is 7.33 mₑ. At the edge's own wavevector, the next band lies 0.19 eV higher. Among the states within 0.1 eV of the edge, that vertical distance falls to zero.", "Holes, whose edge lies at Γ: 12.9 mₑ at 16° from [1−10], 42.8 at 8° from [111] and 57 at 6° from [11−1], with a harmonic mean of 25.4. Their density-of-states mass, with all bands and valleys, is 14.6 mₑ. At the edge's own wavevector, the next band lies 0.13 eV lower. Among the states within 0.1 eV of the edge, that vertical distance falls to zero.", "HSE06 puts the valence top at zone-boundary point k = (0.5, 0.5, 0), so the holes' masses may differ from these."], "on_the_method": {"known_error": "We have no test on crystals of molecules or on bands as narrow as its electrons' and holes', whose masses depend strongly on the functional, and whose real carriers often hop as small polarons."}}, "run_times": {"this_property": ["r²SCAN+rVV10 single point with band energies, 5 runs (70 atoms, 18 k-points): from 23 s (bands at 42 k-points) to 3.5 min (bands at 320 k-points) on 16 vCPUs (Intel Xeon), summing to 8.5 min.", "BoltzTraP2, band interpolation and Boltzmann transport (70 atoms, 9 bands, 343 irreducible k-points): 4 s on 4 vCPUs (Intel Xeon).", "Together these used 2.3 vCPU-hours."]}}